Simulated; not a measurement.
{"formula": "CaPt5", "space_group": "P6/mmm", "property": "phonon spectrum", "method": {"name": "harmonic phonons by finite displacements in r²SCAN", "program": "The DFT code for the forces and phonopy 4.13 for the interpolation, with our own scripts for the force constants and sums", "known_error": "In our tests on crystals that r²SCAN makes metals without moments, the entropy at 298 K was typically 2% from the measured one and at worst 13% too low (13 crystals), the highest optical frequency at Γ, without any longitudinal shift, typically 4% and at worst 14% (14), and the zone's boundary wasn't tested."}, "notes": ["The force constants are from frozen waves at 6 distinct wavevectors, on a superlattice that is at least 10 Å across.", "The electrons are smeared by 0.15 eV, which weakens any anomaly that comes from the Fermi surface.", "The sums over the modes are given whether or not the crystal survives to each temperature, and leave out anharmonicity, thermal expansion and the electrons' part.", "The k-points can move a metal's low modes far: in our tests a denser mesh raised one by half in one metal, and made a large imaginary one real in another.", "An instability that the Fermi surface causes between the calculated wavevectors could be missed, as could a weak one to a uniform strain.", "The Debye temperature is that of a Debye spectrum with the same mean frequency, and can lie far from the usual one, which rests on the sound waves.", "The dispersion's lines are in the reciprocal axes of the conventional cell, and run from Γ up to the wave that doubles the primitive cell. A point with * is interpolated, which is least sure for the lowest branches, and can make a real mode imaginary.", "The values leave out spin–orbit coupling."], "structure": {"cell": {"a": 5.352, "c": 4.385}, "sites": [["Ca", "1a", 0, 0, 0], ["Pt", "2c", "1/3", "2/3", 0], ["Pt", "3g", 0.5, 0, 0.5]], "relaxed_in": "r²SCAN", "starting_structure": "a calculated one from the Materials Project"}, "values": {"has_imaginary_modes": false, "highest_frequency_cm-1": 247, "optical_frequencies_at_gamma_cm-1": [52, 55, 79, 79, 98, 98, 128, 128, 156, 164, 164, 181, 181, 210, 229], "frequencies_at_zone_boundary_cm-1": {"L": [21, 49, 64, 78, 80, 85, 94, 99, 139, 139, 144, 146, 146, 150, 178, 179, 202, 228], "M": [35, 62, 66, 74, 75, 82, 88, 90, 98, 99, 127, 154, 175, 176, 180, 185, 200, 210], "A": [49, 49, 57, 61, 61, 86, 86, 108, 134, 143, 151, 151, 166, 166, 170, 178, 178, 247]}, "dispersion_cm-1": {"(ζ, 0, 0)": {"ζ = 0": [0, 0, 0, 52, 55, 79, 79, 98, 98, 128, 128, 156, 164, 164, 181, 181, 210, 229], "ζ = 1/8*": [16, 21, 34, 54, 56, 80, 81, 96, 97, 123, 128, 161, 163, 165, 180, 181, 209, 227], "ζ = 1/4*": [29, 40, 59, 60, 62, 82, 85, 91, 94, 113, 128, 161, 169, 171, 177, 181, 206, 221], "ζ = 3/8*": [34, 56, 63, 68, 75, 84, 88, 89, 93, 103, 127, 156, 174, 176, 180, 180, 202, 214], "ζ = 1/2": [35, 62, 66, 74, 75, 82, 88, 90, 98, 99, 127, 154, 175, 176, 180, 185, 200, 210]}, "(ζ, ζ, 0)": {"ζ = 0": [0, 0, 0, 52, 55, 79, 79, 98, 98, 128, 128, 156, 164, 164, 181, 181, 210, 229], "ζ = 1/6*": [37, 46, 55, 60, 72, 81, 87, 88, 94, 110, 128, 158, 172, 174, 177, 181, 205, 218], "ζ = 1/4*": [51, 60, 61, 68, 79, 80, 81, 94, 96, 102, 128, 150, 177, 178, 184, 185, 200, 207], "ζ = 1/3*": [59, 64, 68, 68, 80, 80, 83, 83, 96, 107, 128, 146, 178, 178, 193, 193, 195, 195], "ζ = 1/2": [35, 62, 66, 74, 75, 82, 88, 90, 98, 99, 127, 154, 175, 176, 180, 185, 200, 210]}, "(0, 0, ζ)": {"ζ = 0": [0, 0, 0, 52, 55, 79, 79, 98, 98, 128, 128, 156, 164, 164, 181, 181, 210, 229], "ζ = 1/8*": [20, 20, 49, 54, 64, 81, 81, 88, 88, 134, 134, 155, 164, 164, 180, 180, 208, 232], "ζ = 1/4": [40, 40, 54, 70, 70, 84, 84, 85, 89, 142, 142, 152, 165, 165, 179, 179, 200, 239], "ζ = 3/8*": [55, 55, 55, 55, 56, 86, 86, 102, 118, 146, 149, 149, 166, 166, 178, 178, 184, 245], "ζ = 1/2": [49, 49, 57, 61, 61, 86, 86, 108, 134, 143, 151, 151, 166, 166, 170, 178, 178, 247]}}, "density_of_states": {"bin_width_cm-1": 20, "percent_of_modes": [0, 2, 12, 14, 16, 4, 8, 12, 17, 4, 6, 3, 0]}, "mean_frequency_cm-1": 122, "mean_frequency_by_element_cm-1": {"Ca": 138, "Pt": 119}, "debye_temperature_of_the_mean_frequency_K": 234, "widest_gap_cm-1": 0, "zero_point_energy_meV_per_atom": 22.7, "vibrational_free_energy_meV_per_atom": {"50 K": 22, "100 K": 15, "200 K": -11, "298 K": -49, "600 K": -208, "1000 K": -480}, "vibrational_entropy_J_per_K_mol_atoms": {"50 K": 6.6, "100 K": 17.2, "200 K": 32.1, "298 K": 41.5, "600 K": 58.7, "1000 K": 71.3}, "isochoric_heat_capacity_J_per_K_mol_atoms": {"50 K": 11.2, "100 K": 19.1, "200 K": 23.2, "298 K": 24.1, "600 K": 24.7, "1000 K": 24.9}, "isochoric_specific_heat_at_298_K_J_per_g_K": 0.142, "mean_on_site_force_constant_N_per_m": {"Ca": 50, "Pt": 197}, "rms_displacement_along_one_axis_at_298_K_Å": {"Ca": 0.13, "Pt": 0.077}, "rms_displacement_along_one_axis_at_0_K_Å": {"Ca": 0.06, "Pt": 0.031}, "rms_displacement_by_axis_at_298_K_Å": {"Ca": {"c": 0.179, "perpendicular to c": 0.097}, "Pt": {"c": 0.064, "perpendicular to c": 0.083}}}, "ground_state": {"method": "r²SCAN", "program": "dft", "energy_above_hull_meV_per_atom": 0, "magnetic_order": "none"}, "notes_on_the_results": {"notes": ["The zone's boundary is listed only where a wave doubles the cell. The softest mode there has 95% of its kinetic energy on Pt. Pt moves furthest.", "The spectrum has no gap wider than 6 cm⁻¹."]}, "run_times": {"this_property": ["r²SCAN single point (6 atoms, 1,200 k-points): 19 s on 4 vCPUs (AMD EPYC).", "r²SCAN single point, 20 runs: from 16 s (6 atoms, 1,200 k-points) to 2.5 min (24 atoms, 300 k-points) on 16 vCPUs (AMD EPYC), summing to 22 min.", "phonopy, phonon spectrum and thermal properties from given force constants (6 atoms): 2 s on 4 vCPUs (AMD EPYC).", "phonopy, phonon density of states from given force constants (6 atoms): 2 s on 4 vCPUs (AMD EPYC).", "phonopy, phonon dispersion from given force constants (6 atoms): 1 s on 4 vCPUs (AMD EPYC).", "Together these used 5.8 vCPU-hours."]}}